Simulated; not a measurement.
{"formula": "La4PdGa12", "space_group": "Im-3m", "property": "plasma frequency and Fermi velocity", "method": {"name": "r²SCAN", "program": "The DFT code and BoltzTraP2 26.3.1", "known_error": "In our tests on 28 metals, its plasma frequencies missed the measured ones by 13% in the median and were mostly too high, most of all in the magnets Fe and FeSn, at 1.7 and 2.6 times the measured."}, "notes": ["BoltzTraP2 interpolated the bands from 1059 irreducible k-points. The sums over the Fermi surface are at 300 K, without spin–orbit coupling. The plasma frequency is Drude's, unscreened. All electrons are taken to have one mean free path λ, which isn't calculated. Correlations that make electrons heavier are left out."], "structure": {"cell": {"a": 8.9}, "sites": [["La", "8c", 0.25, 0.25, 0.25], ["Pd", "2a", 0, 0, 0], ["Ga", "12d", 0.25, 0, 0.5], ["Ga", "12e", 0.3002, 0, 0]], "relaxed_in": "r²SCAN", "starting_structure": "a calculated one from the Alexandria database"}, "values": {"plasma_frequency_eV": 3.63, "rms_fermi_velocity_1e5_m_per_s": 5.89, "resistivity_times_mean_free_path_1e-16_ohm_m2": 23.3}, "ground_state": {"method": "r²SCAN", "program": "dft", "energy_above_hull_meV_per_atom": 94, "magnetic_order": "none"}, "notes_on_the_results": {"notes": ["On their own k-mesh, these sums have 0.30 states per eV and atom at the Fermi level."]}, "run_times": {"this_property": ["r²SCAN single point with band energies (17 atoms, 5×5×5 k-mesh, bands at 16 k-points): 30 s on 4 vCPUs (Intel Xeon).", "r²SCAN single point with band energies, 10 runs (17 atoms, 5×5×5 k-mesh): from 14 s (bands at 35 k-points) to 2.0 min (bands at 1,059 k-points) on 16 vCPUs, summing to 7.1 min.", "BoltzTraP2, band interpolation and Boltzmann transport, 6 runs (17 atoms, 6 bands): from 3 s (16 irreducible k-points) to 18 s (1,059 irreducible k-points) on 4 vCPUs (AMD EPYC), summing to 41 s.", "Together these used 2.0 vCPU-hours."]}}